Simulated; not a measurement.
{"formula": "ScPS", "space_group": "P4/nmm", "property": "orbital make-up of the electronic states", "method": {"name": "r²SCAN, with Löwdin's projections of the states", "program": "our DFT code", "known_error": "In our tests on 61 crystals, our DFT code and VASP agreed within 0.05 eV on a centre and 1 point on a share nine times in ten, but another choice of orbitals often changes a share by 10 to 60% of itself, and typically moves a centre by 0.1 eV, or by 0.3 for an early metal's d and 0.7 for a metal's p."}, "notes": ["Our DFT code projects the states on free atoms' orbitals, made orthogonal by Löwdin's method, and our own script averages over energy, so counts and shares are approximate.", "A shell's centre is the mean energy of the middle 80% of its filled states, over all its element's atoms, and its marks are the means around their 10% and 90% points. Its count includes its share of the bonds, so a formally empty shell has one too.", "Energies are from the Fermi level, and states are counted down to −17 eV. A shell may have gaps between its marks, so its centre is a mean and needn't be a level. Weight in a distant band can pull a mark far out, and the centre too.", "Densities of states are of both spins, and are converged to about 5%, except beside narrow peaks and in dips. Those at the Fermi level are averaged over about 0.1 eV, so beside a steep edge they take in its tail.", "The rest of the states lies in shells that aren't named, such as most elements' outer s, or in no orbital, as between the atoms. Most metals' empty p shells aren't projected on, so their neighbours' counts and shares take in part of that weight.", "The d shell of Sc is wide enough to take in part of the neighbours' states, so its weight in the filled states and at the Fermi level can be too high."], "caution": "Some of these results are doubtful; see the notes after them.", "structure": {"origin_choice": 2, "cell": {"a": 3.517, "c": 8.074}, "sites": [["Sc", "2c", 0.25, 0.25, 0.2785], ["P", "2a", 0.75, 0.25, 0], ["S", "2c", 0.25, 0.25, 0.6254]], "relaxed_in": "r²SCAN", "starting_structure": "a calculated one from the Alexandria database"}, "values": {"filled_shells": {"Sc 3d": {"electrons_per_atom": 1.8, "centre_eV": null, "lower_mark_eV": null, "upper_mark_eV": -0.9}, "P 3p": {"electrons_per_atom": 3.5, "centre_eV": null, "lower_mark_eV": null, "upper_mark_eV": -1.0}, "S 3p": {"electrons_per_atom": 4.7, "centre_eV": -3.05, "lower_mark_eV": -5.1, "upper_mark_eV": -1.2}}, "states_at_the_fermi_level_per_eV_per_atom": 0.087, "mean_states_per_eV_per_atom_in_ranges_from_the_fermi_level": {"−1.5 to 0 eV": 0.39, "−0.3 to 0 eV": 0.18, "0 to 0.3 eV": 0.035, "0 to 1.5 eV": 0.11}, "shares_at_the_fermi_level_percent": {"P 3p": 58, "Sc 3d": 12, "S 3p": 9, "the rest": 21}, "states_at_the_fermi_level_per_eV_per_atom_of_its_element": {"Sc 3d": 0.031, "P 3p": 0.15, "S 3p": 0.023}}, "ground_state": {"method": "r²SCAN", "program": "our DFT code", "energy_above_hull_meV_per_atom": 45, "magnetic_order": "none"}, "notes_on_the_results": {"notes": ["Part of Sc 3d lies far down, among the s bands, which pull its lower mark down to −9.7 eV, and can pull its centre too, which comes out at −3.11 eV, so neither is given as a value.", "Part of P 3p lies far down, among the s bands, which pull its lower mark down to −9.4 eV, and can pull its centre too, which comes out at −3.92 eV, so neither is given as a value.", "Averaged over about 0.1 eV, the curve that gives the ranges' means has 0.034 at its own Fermi level, so the figures at the Fermi level depend much on how the states are smeared and sampled.", "Within 1.5 eV of the Fermi level the density of states, per eV and atom and averaged over about 0.1 eV, is highest (0.67) at the lower end of that range. Within 1.5 eV of the Fermi level it is lowest (0.028) at +0.05 eV.", "The remaining notes are on the crystal's structure and ground state.", "Another structure of this formula, one built by analogy with a form of YPS, in space group Cmce, lies 14 meV per atom below the crystal."]}, "run_times": {"this_property": ["Our DFT code, r²SCAN single point with density of states (6 atoms, 500 k-points, 2,888-point k-mesh for the density of states): 18 s on 4 vCPUs (AMD EPYC)."]}}